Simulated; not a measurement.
{"formula": "AgSc5S8", "space_group": "F-43m", "property": "second-order optical susceptibility", "method": {"name": "r²SCAN perturbation theory to third order, for the electrons at low frequency with the ions held", "program": "The DFT code, with our own scripts for the figures over directions", "known_error": "In our tests on 17 crystals with gaps over 1.5 eV in r²SCAN, a main entry was typically 15% from the one measured with infrared light and at worst 3 times it, in NaNO₂, and small entries were far rougher."}, "notes": ["The response has local fields but no excitons, and keeps r²SCAN's own gap, which is about 1.7 eV on its k-mesh, though a mesh can miss the band edges.", "d is half of χ⁽²⁾, in Voigt's notation with x, y and z along a, b and c. Symmetry, and Kleinman's at low frequency, gives the entries that aren't listed, and all change sign in the inverted crystal.", "A powder's d is Kurtz and Perry's root mean square over orientations, which ignores phase matching. The largest d is a size, without its sign.", "Miller's ratio is the powder's d over the cube of the mean linear susceptibility.", "A direction in square brackets is a lattice vector's.", "The remaining notes are on the crystal's structure and ground state.", "r²SCAN puts Cu's and Ag's filled d levels too high, so such a compound's gap is typically 0.6 to 1.1 eV too narrow, and can close."], "structure": {"cell": {"a": 10.731}, "sites": [["Ag", "4a", 0, 0, 0], ["Sc", "4c", 0.25, 0.25, 0.25], ["Sc", "16e", 0.6299, 0.6299, 0.6299], ["S", "16e", 0.3828, 0.3828, 0.3828], ["S", "16e", 0.8654, 0.8654, 0.8654]], "relaxed_in": "r²SCAN", "starting_structure": "a calculated one from the Alexandria database"}, "values": {"powder_d_pm_per_V": 12.8, "largest_d_with_pump_and_harmonic_polarised_alike_pm_per_V": 17.4, "light_polarised_for_that_d": "along [111]", "d_pm_per_V": {"d14": 15.1}, "refractive_index": 2.573, "miller_ratio_pm_per_V": 0.072}, "ground_state": {"method": "r²SCAN", "program": "dft", "energy_above_hull_meV_per_atom": 31, "magnetic_order": "none"}, "run_times": {"this_property": ["r²SCAN DFPT Raman tensors and χ⁽²⁾ with their ground state (14 atoms, 3×3×3 k-mesh, further k-points of its own for the field's response): 74 s on 16 vCPUs (Intel Xeon)."]}}